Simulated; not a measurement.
{"material": "Mo(110) on Mo-ended Mo₂B(001) (CuAl₂ structure)", "family": "metal films on borides", "design": {"metal": "Mo(110)", "substrate": "Mo2B(001):Mo"}, "interface": "Mo(110) on Mo-ended Mo₂B(001) (CuAl₂ structure)", "metal_structure": "bcc", "model": "A clean film on a clean face, at 0 K. It is strained to a common cell with at least six of its atoms to a layer, and never to a smaller one or a multiple of that, even where the two lattices match, so it usually meets the face at many different sites. The work of adhesion is the work to part them, or twice the metal's surface energy if that is less. The contact angle follows from it by the Young–Dupré equation.", "method": "r²SCAN+rVV10 with PAW at 450 eV, in the DFT code. The learned potential PET-MAD searched for the face's reconstruction and the film's placing, and DFT relaxed the lowest that it found, with the ceramic's lower half held and the film's outer layers rigid. There is no dipole correction. Each material's crystal and surface energy, and an insulator's band edges, were calculated once beforehand, and aren't among this design's timed runs.", "check_against_measurements": {"summary": "The work of adhesion was compared with published wetting, mostly read at second hand (Samsonov 1973, Passerone 2006 and 2007, and others). Nearly all is of liquid drops, whose works were divided by 0.78, the median ratio of the liquids' measured tensions to the calculated surface energies. On 18 pairs, changes were 1.21 J/m² off, against 1.36 for predicting none. All 18 were calculated to wet fully, though 13 were measured at over 90°, perhaps on oxidised faces. Each value is then twice the metal's surface energy, whatever the substrate. With one disputed pair, Cu on TiB₂, the method is no better than predicting no change. The height is unchecked. Those pairs are all on TiB₂, ZrB₂ and HfB₂, so the other borides are unchecked, as are films of Sb, Bi and compounds.", "properties": {"work of adhesion": {"bar": "missed, with an error in a change of 1.21 J/m² where at most 0.45 was allowed, and 55% of signs right where 80% were needed", "least_change_taken_as_resolved": "1.3 J/m²"}}}, "warnings": ["This face's ending names its highest atoms, or an ionic crystal's highest cation, which needn't make up its whole outer plane."], "work_of_adhesion_J_per_m2": 5.65, "work_to_part_J_per_m2": 5.65, "work_to_part_before_sides_relax_J_per_m2": 5.9, "work_to_part_by_PET_MAD_J_per_m2": 5.03, "given_back_as_sides_relax_J_per_m2": {"film": 0.1, "ceramic": 0.15}, "contact_angle_degrees": 48, "metal_surface_energy_J_per_m2": 3.37, "ceramic_surface_energy_mean_of_both_faces_J_per_m2": 3.36, "first_layer_above_highest_ceramic_atom_angstrom": 2.26, "first_layer_to_nearest_ceramic_atom": {"Mo–Mo": {"least_angstrom": 2.55, "mean_angstrom": 2.68, "film_atoms": 9, "film_atoms_near_the_least": 9, "near_means_within_angstrom": 0.35}, "Mo–B": {"least_angstrom": 3.45, "mean_angstrom": 3.83, "film_atoms": 9, "film_atoms_near_the_least": 4, "near_means_within_angstrom": 0.35}}, "in_the_top_angstrom_of_a_cell_of_the_bare_face": "4 Mo and 1 B", "area_angstrom2": 61.2, "film_principal_strains": [0.0157, -0.0424], "angle_as_laid_between_film_shortest_in_plane_bond_and_face_shortest_repeat_degrees": 26.6, "k_mesh": [3, 3, 1], "crystals": ["Mo₂B is indexed in I4/mcm, with a = 5.530 Å, c = 4.740 Å, as DFT relaxed it. It started from the Crystallography Open Database's entry 1511240, which PET-MAD relaxed first."], "structure_relaxed_by_PET_MAD": {"cell_angstrom": [[5.53, 5.53, 0.0], [-5.53, 5.53, 0.0], [0.0, 0.0, 27.888]], "elements": ["Mo", "Mo", "Mo", "Mo", "Mo", "Mo", "Mo", "Mo", "B", "B", "B", "B", "Mo", "Mo", "Mo", "Mo", "Mo", "Mo", "Mo", "Mo", "B", "B", "B", "B", "Mo", "Mo", "Mo", "Mo", "Mo", "Mo", "Mo", "Mo", "B", "B", "B", "B", "Mo", "Mo", "Mo", "Mo", "Mo", "Mo", "Mo", "Mo", "B", "B", "B", "B", "Mo", "Mo", "Mo", "Mo", "Mo", "Mo", "Mo", "Mo", "Mo", "Mo", "Mo", "Mo", "Mo", "Mo", "Mo", "Mo", "Mo", "Mo", "Mo", "Mo", "Mo", "Mo", "Mo", "Mo", "Mo", "Mo", "Mo", "Mo", "Mo", "Mo", "Mo", "Mo", "Mo", "Mo", "Mo", "Mo"], "positions_angstrom": [[-1.78, 4.583, 13.278], [3.664, 4.536, 13.343], [1.072, 9.317, 13.263], [0.878, 3.731, 13.343], [1.792, 6.486, 13.36], [-3.759, 6.49, 13.284], [-0.93, 1.712, 13.363], [-0.916, 7.41, 13.279], [2.808, 8.272, 12.204], [-2.791, 8.296, 12.157], [-0.026, -0.011, 12.128], [0.01, 5.543, 12.133], [0.949, 7.374, 10.957], [0.932, 1.832, 10.955], [3.688, 6.464, 10.952], [-1.831, 6.462, 10.952], [-0.93, 3.689, 10.956], [-0.935, 9.225, 10.941], [-3.689, 4.6, 10.927], [1.836, 4.597, 10.958], [-2.76, 2.765, 9.721], [2.765, 2.765, 9.748], [-0.002, 0.002, 9.751], [0.003, 5.532, 9.763], [-1.828, 4.593, 8.545], [3.703, 4.593, 8.545], [0.938, 9.233, 8.545], [0.938, 3.702, 8.545], [1.828, 6.468, 8.545], [-3.702, 6.468, 8.545], [-0.938, 1.828, 8.545], [-0.938, 7.358, 8.545], [-5.53, 5.53, 7.391], [0.0, 5.53, 7.391], [-2.765, 2.765, 7.383], [-2.765, 8.295, 7.383], [0.929, 7.368, 6.202], [0.929, 1.838, 6.202], [3.692, 6.459, 6.202], [-1.838, 6.459, 6.202], [-0.929, 3.692, 6.202], [-0.929, 9.222, 6.202], [-3.692, 4.601, 6.202], [1.838, 4.601, 6.202], [-2.765, 2.765, 5.5], [-2.765, 8.295, 5.5], [-5.53, 5.53, 5.506], [0.0, 5.53, 5.506], [2.504, 10.825, 15.636], [1.258, 8.358, 15.656], [5.575, 11.449, 15.586], [0.705, 12.769, 15.677], [-0.488, 10.294, 15.599], [3.693, 13.318, 15.636], [4.428, 9.056, 15.68], [-2.347, 12.135, 15.664], [1.973, 15.251, 15.654], [4.085, 11.187, 17.908], [2.845, 8.732, 17.926], [1.62, 6.275, 17.91], [2.247, 13.031, 17.897], [1.01, 10.567, 17.891], [-0.227, 8.104, 17.879], [0.401, 14.889, 17.92], [-0.83, 12.422, 17.908], [-2.045, 9.966, 17.894], [2.547, 10.884, 20.165], [1.318, 8.426, 20.165], [5.62, 11.498, 20.165], [0.704, 12.727, 20.165], [-0.525, 10.27, 20.165], [3.776, 13.342, 20.165], [4.39, 9.041, 20.165], [-2.368, 12.113, 20.165], [1.933, 15.185, 20.165], [4.083, 11.191, 22.388], [2.854, 8.733, 22.388], [1.626, 6.275, 22.388], [2.24, 13.034, 22.388], [1.011, 10.577, 22.388], [-0.218, 8.119, 22.388], [0.397, 14.878, 22.388], [-0.832, 12.42, 22.388], [-2.061, 9.962, 22.388]]}, "structure_relaxed_by_DFT": {"cell_angstrom": [[5.53, 5.53, 0.0], [-5.53, 5.53, 0.0], [0.0, 0.0, 27.888]], "elements": ["Mo", "Mo", "Mo", "Mo", "Mo", "Mo", "Mo", "Mo", "B", "B", "B", "B", "Mo", "Mo", "Mo", "Mo", "Mo", "Mo", "Mo", "Mo", "B", "B", "B", "B", "Mo", "Mo", "Mo", "Mo", "Mo", "Mo", "Mo", "Mo", "B", "B", "B", "B", "Mo", "Mo", "Mo", "Mo", "Mo", "Mo", "Mo", "Mo", "B", "B", "B", "B", "Mo", "Mo", "Mo", "Mo", "Mo", "Mo", "Mo", "Mo", "Mo", "Mo", "Mo", "Mo", "Mo", "Mo", "Mo", "Mo", "Mo", "Mo", "Mo", "Mo", "Mo", "Mo", "Mo", "Mo", "Mo", "Mo", "Mo", "Mo", "Mo", "Mo", "Mo", "Mo", "Mo", "Mo", "Mo", "Mo"], "positions_angstrom": [[-1.777, 4.581, 13.242], [3.641, 4.519, 13.316], [1.059, 9.308, 13.231], [0.883, 3.702, 13.29], [1.814, 6.496, 13.327], [-3.748, 6.509, 13.257], [-0.946, 1.719, 13.337], [-0.868, 7.427, 13.226], [2.806, 8.276, 12.133], [-2.774, 8.29, 12.082], [-0.032, 0.004, 12.122], [0.014, 5.534, 12.106], [0.958, 7.359, 10.915], [0.937, 1.823, 10.91], [3.696, 6.462, 10.91], [-1.829, 6.455, 10.913], [-0.935, 3.695, 10.916], [-0.924, 9.247, 10.907], [-3.7, 4.603, 10.885], [1.829, 4.594, 10.925], [-2.76, 2.766, 9.743], [2.769, 2.765, 9.784], [-0.004, 0.004, 9.733], [0.005, 5.53, 9.769], [-1.828, 4.593, 8.545], [3.703, 4.593, 8.545], [0.938, 9.233, 8.545], [0.938, 3.702, 8.545], [1.828, 6.468, 8.545], [-3.702, 6.468, 8.545], [-0.938, 1.828, 8.545], [-0.938, 7.358, 8.545], [-5.53, 5.53, 7.391], [0.0, 5.53, 7.391], [-2.765, 2.765, 7.383], [-2.765, 8.295, 7.383], [0.929, 7.368, 6.202], [0.929, 1.838, 6.202], [3.692, 6.459, 6.202], [-1.838, 6.459, 6.202], [-0.929, 3.692, 6.202], [-0.929, 9.222, 6.202], [-3.692, 4.601, 6.202], [1.838, 4.601, 6.202], [-2.765, 2.765, 5.5], [-2.765, 8.295, 5.5], [-5.53, 5.53, 5.506], [0.0, 5.53, 5.506], [2.519, 10.842, 15.62], [1.28, 8.362, 15.585], [5.573, 11.444, 15.536], [0.703, 12.754, 15.642], [-0.493, 10.296, 15.552], [3.696, 13.32, 15.586], [4.405, 9.041, 15.637], [-2.339, 12.121, 15.632], [1.954, 15.231, 15.624], [4.073, 11.192, 17.853], [2.84, 8.729, 17.887], [1.611, 6.269, 17.853], [2.227, 13.038, 17.867], [0.995, 10.569, 17.85], [-0.239, 8.101, 17.838], [0.388, 14.881, 17.868], [-0.842, 12.419, 17.868], [-2.064, 9.972, 17.846], [2.539, 10.882, 20.108], [1.31, 8.424, 20.108], [5.612, 11.496, 20.108], [0.696, 12.725, 20.108], [-0.533, 10.268, 20.108], [3.768, 13.34, 20.108], [4.383, 9.039, 20.108], [-2.376, 12.111, 20.108], [1.925, 15.183, 20.108], [4.076, 11.189, 22.33], [2.847, 8.731, 22.33], [1.618, 6.273, 22.33], [2.232, 13.032, 22.33], [1.003, 10.575, 22.33], [-0.226, 8.117, 22.33], [0.389, 14.876, 22.33], [-0.84, 12.418, 22.33], [-2.069, 9.96, 22.33]]}, "run_times": ["search of a film's placings with PET-MAD (84 atoms): 60 s on 16 vCPUs (AMD EPYC).", "r²SCAN+rVV10 relaxation of a slab, 5 runs (36 to 84 atoms): 19 to 306 s each on 16 vCPUs (AMD EPYC, Intel Xeon)."]}